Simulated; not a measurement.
{"formula": "OsOBrCl", "space_group": "Imm2", "property": "band gap", "method": {"name": "HSE06, without phonons or spin–orbit coupling", "program": "dft", "known_error": "In our one test on a magnet of a 4d or 5d metal HSE06's gap was about 2 eV wider than the measured one, and in 44 magnetic insulators of 3d metals it missed by 0.7 eV on average."}, "notes": ["Whether the gap is direct is judged in the zone of the magnetic cell, which is twice as large as the crystal's primitive cell and folds its bands.", "Spin–orbit coupling, which is left out, may change this gap.", "An atomic sphere holds only a third to three quarters of a 4d or 5d ion's spin.", "The remaining notes are on the crystal's structure and ground state.", "The magnetic orders were compared without spin–orbit coupling, which is strong on Os, and can change which is lowest.", "r²SCAN+rVV10 can choose the wrong magnetic order, or give one to a crystal that really has none."], "caution": "The crystal's structure or ground state is in some doubt; see the notes after the results.", "structure": {"cell": {"a": 3.679, "b": 3.699, "c": 11.446}, "sites": [["Os", "2a", 0, 0, 0], ["O", "2b", 0, 0.5, 0.0011], ["Br", "2b", 0, 0.5, 0.3513], ["Cl", "2b", 0, 0.5, 0.6374]], "relaxed_in": "r²SCAN+rVV10", "starting_structure": "a calculated one from the Open Quantum Materials Database"}, "values": {"band_gap_eV": 1.83, "gap_type": "indirect", "least_direct_gap_eV": 1.87, "band_gap_with_spin_orbit_eV": null, "sizes_of_the_largest_moments_within_atomic_spheres_μB": {"Os": 0.6}}, "ground_state": {"method": "r²SCAN+rVV10", "program": "dft", "energy_above_hull_meV_per_atom": 2, "band_gap_eV": 0.63, "band_gap_with_spin_orbit_eV": 0.65, "magnetic_order": "antiferromagnetic"}, "notes_on_the_results": {"notes": ["HSE06 with spin–orbit coupling isn't set up here for magnets. The change that the coupling makes in r²SCAN+rVV10 would leave a gap of 1.84 eV, but what it does to this partly filled shell there needn't hold in HSE06.", "The remaining notes are on the crystal's structure and ground state.", "By the formula's charges, its Os has four 5d electrons, and in an octahedron spin–orbit coupling usually leaves such an ion with no moment (J = 0). So the real crystal may well have no moments on Os, and no order of them. In our tests K₂OsBr₆ and Ba₂YIrO₆ kept their moments even with the coupling, though both are really non-magnetic (Warzanowski et al., doi:10.1103/PhysRevB.108.125120, 2023; and Hammerath et al., arXiv:1707.06027, 2017)."]}, "run_times": {"this_property": ["HSE06 single point with band energies (8 atoms, 48 k-points, bands at 6 k-points, spin-polarised): 20 s on 16 vCPUs (AMD EPYC)."]}}